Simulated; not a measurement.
{"formula": "K2Sb(SO4)F3", "space_group": "P2_12_12_1", "property": "spin–orbit splittings at the band edges", "method": {"name": "r²SCAN with spin–orbit coupling", "program": "dft", "known_error": "In our tests on 11 semiconductors with no atom heavier than tellurium, r²SCAN's split-off energies were typically 5% under the measured ones (in Carrier and Wei, arXiv:cond-mat/0403409), while its gaps are usually too narrow, and its spin splittings have had only one test against measurement (Sakano et al., arXiv:1205.3005)."}, "notes": ["The bands, and so the gap, were made self-consistent with spin–orbit coupling, with no atom moved.", "Coordinates of k are in the reciprocal axes of the conventional cell.", "The remaining notes are on the crystal's structure and ground state.", "The gap in r²SCAN is typically 20 to 30% too narrow, by our tests."], "values": {"r²SCAN_gap_without_the_coupling_eV": 5.36, "r²SCAN_gap_with_the_coupling_eV": 5.3, "valence_top_at": "zone-boundary point k = (0.5, 0, 0.5)", "conduction_bottom_at": "near k = (0.44, 0.46, 0)", "valence_spin_splitting_meV": 0, "conduction_spin_splitting_meV": 10}, "structure": {"cell": {"a": 5.675, "b": 9.027, "c": 14.023}, "sites": [["K", "4a", 0.004, 0.0007, 0.1886], ["K", "4a", 0.0213, 0.8178, 0.8873], ["Sb", "4a", 0.0295, 0.4432, 0.0236], ["S", "4a", 0.0299, 0.7041, 0.6597], ["O", "4a", 0.0824, 0.62, 0.5694], ["O", "4a", 0.0837, 0.348, 0.8688], ["O", "4a", 0.1351, 0.1184, 0.7824], ["O", "4a", 0.2505, 0.7339, 0.7112], ["F", "4a", 0.0493, 0.5959, 0.1284], ["F", "4a", 0.2128, 0.0781, 0.5355], ["F", "4a", 0.2422, 0.5828, 0.9599]], "relaxed_in": "r²SCAN", "starting_structure": "a measured one from the Crystallography Open Database"}, "ground_state": {"method": "r²SCAN", "program": "dft", "energy_above_hull_meV_per_atom": 0, "magnetic_order": "none"}, "notes_on_the_results": {"notes": ["Without the coupling, neither edge is a threefold level that lies clear of the other bands, so no split-off energy is given.", "Spins at the valence edge: the band's two branches lie within 1 meV of each other. At the zone-boundary point k = (0.5, 0, 0.5) the level is fourfold, or nearly, so no one linear coefficient describes it.", "Spins at the conduction edge: the next level's spin isn't opposed to the edge's. The edge and the nearest level with an opposed spin lie 9.8 meV apart. The edge lies 0.075 Å⁻¹ from the zone-boundary point k = (0.5, 0.5, 0), where time reversal makes them meet, and 15 meV lower than the band there. That is more than the splitting, so the edge has been moved by something else, and no linear coefficient describes it."]}, "run_times": {"this_property": ["r²SCAN+SOC single point with band energies (44 atoms, 12 k-points, with a search for the band edges over many further k-points): 5.9 min on 16 vCPUs (AMD EPYC)."]}}